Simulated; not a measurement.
{"formula": "YHfZn17", "space_group": "R3m", "property": "orbital make-up of the electronic states", "method": {"name": "r²SCAN, with Löwdin's projections of the states", "program": "our DFT code", "known_error": "In our tests on 61 crystals, our DFT code and VASP agreed within 0.05 eV on a centre and 1 point on a share nine times in ten, but another choice of orbitals often changes a share by 10 to 60% of itself, and typically moves a centre by 0.1 eV, or by 0.3 for an early metal's d and 0.7 for a metal's p."}, "notes": ["Our DFT code projects the states on free atoms' orbitals, made orthogonal by Löwdin's method, and our own script averages over energy, so counts and shares are approximate.", "A shell's centre is the mean energy of the middle 80% of its filled states, over all its element's atoms, and its marks are the means around their 10% and 90% points. Its count includes its share of the bonds, so a formally empty shell has one too.", "In our tests against measurement (in arXiv:1505.05245 and arXiv:2007.11150), r²SCAN put the d states of Zn and Cd 1.6 to 3.2 eV too high.", "Energies are from the Fermi level, and states are counted down to −17 eV. A shell may have gaps between its marks, so its centre is a mean and needn't be a level. Weight in a distant band can pull a mark far out, and the centre too.", "Densities of states are of both spins, and are converged to about 5%, except beside narrow peaks and in dips. Those at the Fermi level are averaged over about 0.1 eV, so beside a steep edge they take in its tail.", "The d shell of Y is wide enough to take in part of the neighbours' states, so its weight in the filled states and at the Fermi level can be too high.", "These states are calculated without spin–orbit coupling, which would split Hf 5d."], "caution": "Some of these results are doubtful; see the notes after them.", "structure": {"cell": {"a": 8.763, "c": 12.851}, "sites": [["Y", "3a", 0, 0, -0.0005], ["Hf", "3a", 0, 0, 0.3322], ["Zn", "3a", 0, 0, 0.5599], ["Zn", "3a", 0, 0, 0.7601], ["Zn", "9b", 0.1662, 0.8338, 0.1482], ["Zn", "9b", 0.17, 0.83, 0.4992], ["Zn", "9b", 0.1765, 0.8235, 0.8452], ["Zn", "18c", 0.0355, 0.3658, 0.331]], "relaxed_in": "r²SCAN", "starting_structure": "a calculated one from the Alexandria database"}, "values": {"filled_shells": {"Y 4d": {"electrons_per_atom": 3.1, "centre_eV": -2.3, "lower_mark_eV": -7.0, "upper_mark_eV": -0.4}, "Hf 5d": {"electrons_per_atom": 3.9, "centre_eV": -2.14, "lower_mark_eV": -6.4, "upper_mark_eV": -0.5}, "Zn 3d": {"electrons_per_atom": 10.0, "centre_eV": -7.96, "lower_mark_eV": -8.7, "upper_mark_eV": -7.3}}, "states_at_the_fermi_level_per_eV_per_atom": 0.18, "mean_states_per_eV_per_atom_in_ranges_from_the_fermi_level": {"−1.5 to 0 eV": 0.29, "−0.3 to 0 eV": 0.2, "0 to 0.3 eV": 0.21, "0 to 1.5 eV": 0.25}, "shares_at_the_fermi_level_percent": {"Hf 5d": 20, "Y 4d": 17, "Zn 3d": 2, "the rest": 61}, "states_at_the_fermi_level_per_eV_per_atom_of_its_element": {"Y 4d": 0.58, "Hf 5d": 0.67, "Zn 3d": 0.005}}, "ground_state": {"method": "r²SCAN", "program": "our DFT code", "energy_above_hull_meV_per_atom": 12, "magnetic_order": "none"}, "notes_on_the_results": {"notes": ["Within 1.5 eV of the Fermi level the density of states, per eV and atom and averaged over about 0.1 eV, is highest (0.43) at the upper end of that range. Within 1.5 eV of the Fermi level it is lowest (0.17) at −0.05 eV.", "The rest of the states lies in shells that aren't named, such as most elements' outer s, or in no orbital, as between the atoms. At the Fermi level it is so large that the named shells are a poor description. Most metals' empty p shells aren't projected on, so their neighbours' counts and shares take in part of that weight."]}, "run_times": {"this_property": ["Our DFT code, r²SCAN single point with density of states (19 atoms, 6×6×6 k-mesh, 10×10×10 k-mesh for the density of states): 79 s on 16 vCPUs (AMD EPYC)."]}}